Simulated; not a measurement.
{"formula": "Ca3ThZr2N6", "space_group": "C2/m", "property": "relaxed structure and formation energy", "method": {"name": "r²SCAN", "program": "our DFT code", "known_error": "On compounds other than oxides and halides in our tests, it missed measured formation enthalpies by 0.06 eV per atom and volumes by 1.6% on average. Its competing phases and elements may have used any of our builds. Put on one zero, their energies agreed within 0.13 meV per atom in nine of ten, but about one magnetic run in fifty ended in another state."}, "notes": ["A learned potential took the relaxation's first steps, and DFT finished it. No distortion of lower symmetry was looked for, except any that an order of spins or orbitals brings, so the crystal may be unstable against one.", "The values with spin–orbit coupling rest on a further run, with no atom moved. All the others leave it out. In our tests on ThN and ThTe, the coupling raised the formation energy by 0.01 eV per atom in our DFT code, but by 0.06 and 0.03 in VASP.", "The hull is built from a list of measured and predicted phases of these elements, in the same method. Most of those were relaxed by a learned potential and then loosely by DFT, which in a few left the potential's cell as it was.", "In our tests the cohesive energies of 22 transition metals missed by 0.4 eV per atom on average, and a compound carries its elements' errors in proportion.", "In our tests the cohesive energies of Th to Cm missed by up to 1 eV per atom.", "A label such as Ca1 counts that element's sites, in the structure's order.", "The formation energy is relative to fcc Ca, fcc Th, ω-Zr (lower in r²SCAN than its usual form) and N₂ molecules.", "Our list of phases has no other structure of this formula, so none was compared.", "Thorium has no stable isotope, so this crystal is radioactive.", "The gap in r²SCAN is typically 20 to 30% too narrow, by our tests."], "values": {"formation_energy_eV_per_atom": -1.683, "energy_above_hull_meV_per_atom": 43, "cohesive_energy_eV_per_atom": 6.04, "band_gap_eV": 1.21, "gap_is_direct": false, "least_direct_gap_eV": 1.3, "density_g_per_cm3": 5.93, "volume_Å3_per_atom": 14.44, "magnetic_order": "none", "formation_energy_with_spin_orbit_eV_per_atom": -1.684, "band_gap_with_spin_orbit_eV": 1.15, "least_direct_gap_with_spin_orbit_eV": 1.19, "dimensions_of_bonding": 3, "is_polar": false, "nearest_neighbours_Å": {"Zr–N": 2.29, "Th–N": 2.42, "Ca–N": 2.44}, "neighbours": {"Ca1": "6 N (2 at 2.46 and 4 at 2.59 Å) [CaN₆ octahedron, angles 83 to 97°]", "Ca2": "6 N (2 at 2.44, 2 at 2.59 and 2 at 2.62 Å) [CaN₆ octahedron, angles 83 to 99°]", "Th": "6 N (4 at 2.42 and 2 at 2.43 Å), 6 Zr (4 at 3.43 and 2 at 3.44 Å) and 6 Ca (2 at 3.45 and 4 at 3.47 Å) [ThN₆ octahedron, angles 83 to 97°]", "Zr": "6 N at 2.29 Å, 3 Zr (1 at 3.43 and 2 at 3.44 Å), 6 Ca (2 at 3.43 and 4 at 3.45 Å) and 3 Th (2 at 3.43 and 1 at 3.44 Å) [ZrN₆ octahedron, angles 83 to 94°]", "N1": "2 Zr at 2.29 Å, 1 Th at 2.43 Å and 3 Ca (1 at 2.46 and 2 at 2.62 Å)", "N2": "2 Zr at 2.29 Å, 1 Th at 2.42 Å and 3 Ca (1 at 2.44 and 2 at 2.59 Å)"}, "shortest_distances_of_other_pairs_Å": {"Ca–Ca": 3.39}, "lowest_mixture_of_other_formulas": [{"formula": "CaZrN2", "space_group": "R-3m", "share_of_atoms": 0.667, "formation_energy_eV_per_atom": -1.767, "structure_is_from": "the Materials Project"}, {"formula": "CaThN2", "space_group": "I4_1/amd", "share_of_atoms": 0.333, "formation_energy_eV_per_atom": -1.642, "structure_is_from": "OQMD"}], "energy_above_that_mixture_meV_per_atom": 43}, "structure": {"cell": {"a": 5.95, "b": 10.309, "c": 5.986, "beta": 109.29}, "sites": [["Ca", "2a", 0, 0, 0], ["Ca", "4g", 0, 0.3293, 0], ["Th", "2d", 0, 0.5, 0.5], ["Zr", "4h", 0, 0.1664, 0.5], ["N", "4i", 0.2208, 0, 0.7182], ["N", "8j", 0.2478, 0.3244, 0.7166]], "relaxed_in": "r²SCAN", "before_relaxation": {"source": "a calculated one from the Alexandria database", "space_group": "C2/m", "cell": {"a": 5.978, "b": 10.361, "c": 6.017, "beta": 109.26}, "sites": [["Ca", "2a", 0, 0, 0], ["Ca", "4g", 0, 0.3293, 0], ["Th", "2d", 0, 0.5, 0.5], ["Zr", "4h", 0, 0.1665, 0.5], ["N", "4i", 0.2225, 0, 0.7185], ["N", "8j", 0.2473, 0.3252, 0.7172]]}}, "notes_on_the_results": {"notes": ["Through its 6 N, each Ca shares edges with 6 Ca, 2 Th and 4 Zr, and corners with 2 Th and 4 Zr. Through its 6 N, Th shares edges with 6 Ca and 6 Zr, and corners with 6 Ca. Through its 6 N, Zr shares edges with 6 Ca, 3 Th and 3 Zr, and corners with 6 Ca.", "No moments survive from a start with parallel spins.", "The band gap is indirect, from Γ to the zone-boundary point k = (0, 1, 0). The least direct gap lies at the zone-boundary point k = (0.5, 0.5, −0.5). Here k is in the reciprocal axes of the conventional cell."]}, "run_times": {"relaxation_and_ground_state": ["The learned potential PET-MAD, first guess at the structure, which DFT may not use (12 atoms): 11 s on 4 vCPUs (AMD EPYC).", "Our DFT code, r²SCAN single point, 3 runs (12 atoms): from 11 s (36 k-points) to 27 s (4×4×4 k-mesh, spin-polarised) on 4 vCPUs (Intel Xeon), summing to 55 s.", "Our DFT code, r²SCAN relaxation (12 atoms, 4×4×4 k-mesh, 5 steps): 18 s on 4 vCPUs (Intel Xeon).", "Our DFT code, r²SCAN single point with band energies (12 atoms, 60 k-points, bands at 94 k-points): 5 s on 16 vCPUs (AMD EPYC).", "Our DFT code, r²SCAN single point with band energies (12 atoms, 60 k-points, bands at 17 k-points): 17 s on 4 vCPUs (Intel Xeon).", "Our DFT code, r²SCAN+SOC single point with band energies (12 atoms, 36 k-points, bands at 8 k-points): 4 s on 16 vCPUs (AMD EPYC).", "Together these used 9.1 vCPU-minutes."]}}